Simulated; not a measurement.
{"formula": "GdBi2O4I", "space_group": "P4/mmm", "property": "altermagnetism and spin splitting", "method": {"name": "r²SCAN", "program": "dft", "known_error": "Its classing of a given order agreed with a second analysis for all 137 antiferromagnets in our tests, so it is as sure as the calculated order and structure."}, "notes": ["In the calculated order, spins are opposed in all of the Gd–Gd pairs at 3.94 Å and in none at 5.57 Å. The real crystal's pattern can be another.", "The values leave out spin–orbit coupling.", "The remaining notes are on the crystal's structure and ground state.", "The gap in r²SCAN is typically 20 to 30% too narrow, by our tests.", "With spin–orbit coupling a gap in r²SCAN is usually too narrow, so it needn't be nearer the real one than the gap without.", "r²SCAN can choose the wrong magnetic order, or give one to a crystal that really has none."], "values": {"is_altermagnet": false, "largest_spin_moment_within_a_sphere_μB": 6.89}, "structure": {"cell": {"a": 3.936, "c": 9.703}, "sites": [["Gd", "1a", 0, 0, 0], ["Bi", "2h", 0.5, 0.5, 0.256], ["O", "4i", 0, 0.5, 0.1448], ["I", "1b", 0, 0, 0.5]], "relaxed_in": "r²SCAN", "starting_structure": "a measured one from the Crystallography Open Database"}, "ground_state": {"method": "r²SCAN", "program": "dft", "energy_above_hull_meV_per_atom": 0, "magnetic_order": "antiferromagnetic"}, "notes_on_the_results": {"notes": ["It isn't an altermagnet, since a translation takes one spin's atoms to the other's, which makes the two spins' bands the same at every k-point. None of the orders that were searched is one."]}}